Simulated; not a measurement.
{"formula": "Ca2Pd4Sn3Ge", "space_group": "P-4m2", "property": "Bader charges", "method": {"name": "r²SCAN, with Bader's analysis of the density", "program": "our DFT code", "known_error": "In our tests on over 100 crystals, our DFT code's and VASP's mean charges of an element differed by 0.01 e in the median, and by about 0.3 e at most, in perchlorates, where our DFT code's match a calculation with all the electrons."}, "notes": ["Sites are numbered by element in the order of the structure's list, and are given only where an element's atoms differ by 0.05 e or more.", "A Bader charge is not an oxidation state: in a salt it's usually smaller, and in an alloy it also counts how the atoms share the space.", "Our own script averages the atoms' charges, and gives any maximum of the density on a bond between two like atoms of a non-metal or metalloid to those atoms.", "Electrons between the atoms, as in an electride, count as an atom's unless the density has a maximum there.", "The values leave out spin–orbit coupling."], "structure": {"cell": {"a": 4.456, "c": 10.836}, "sites": [["Ca", "2g", 0, 0.5, 0.2548], ["Pd", "1a", 0, 0, 0], ["Pd", "1b", 0.5, 0.5, 0], ["Pd", "2g", 0, 0.5, 0.6276], ["Sn", "1c", 0.5, 0.5, 0.5], ["Sn", "2g", 0, 0.5, 0.8689], ["Ge", "1d", 0, 0, 0.5]], "relaxed_in": "r²SCAN", "starting_structure": "a calculated one from the Alexandria database"}, "values": {"mean_charges_e": {"Ca": 1.45, "Pd": -0.86, "Sn": 0.21, "Ge": -0.1}, "charges_of_unlike_sites_e": {"Pd1": -0.73, "Pd2": -0.73, "Pd3": -0.98, "Sn1": 0.3, "Sn2": 0.16}, "mean_basin_volumes_Å3": {"Ca": 15.0, "Pd": 23.5, "Sn": 23.5, "Ge": 20.8}}, "ground_state": {"method": "r²SCAN", "program": "our DFT code", "energy_above_hull_meV_per_atom": 45, "magnetic_order": "none"}, "run_times": {"this_property": ["Our DFT code, r²SCAN single point with Bader charges (10 atoms, 384 k-points): 42 s on 4 vCPUs (AMD EPYC)."]}}